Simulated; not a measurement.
{"formula": "Li2MgHg4Cd", "space_group": "R-3m", "property": "optical response and colour of a metal", "method": {"name": "r²SCAN", "program": "dft", "known_error": "In our tests on 21 metals, its reflectance near 633 nm missed the measured one by 4 percentage points in the median, but by 19 to 28 in copper, TiN and AuAl₂, and in an earlier test by 38 in VN."}, "notes": ["The spectrum is that of independent particles, without local fields or spin–orbit coupling. The free electrons' damping isn't calculated, but taken as 0.1 eV. The transitions between bands are smeared by 0.1 eV, and their lifetimes, which would smooth peaks and dips, are left out.", "A reflectance is a flat surface's at normal incidence, and the colour is that of its mirror reflection in daylight. They and ε are means over polarisations. The film is free-standing and has that mean ε, and the sunlight is AM1.5G. The sphere is far smaller than the wavelength, and a value for a range is a mean over photon energy. The dip is the lowest clear local minimum from 390 to 750 nm, and its place is only rough.", "The lowest plasmon is taken as the first energy at which ε₁ rises through zero with an ε₂ under 2, or under 5 if that zero is sharp. The strongest peak of energy loss can lie far higher. Over 8 eV ε₁ often grazes zero, so the plasmon can be many eV wide, and another zero could have counted. Its energy hasn't been tested against measurement."], "structure": {"cell": {"a": 4.826, "c": 23.71}, "sites": [["Li", "6c", 0, 0, 0.2483], ["Mg", "3a", 0, 0, 0], ["Hg", "6c", 0, 0, 0.1216], ["Hg", "6c", 0, 0, 0.3723], ["Cd", "3b", 0, 0, 0.5]], "relaxed_in": "r²SCAN", "starting_structure": "a calculated one from the Alexandria database"}, "values": {"unscreened_plasma_energy_of_free_electrons_eV": 7.49, "least_unscreened_plasma_energy_over_polarisations_eV": 7.35, "polarisation_of_plasmon_and_onset": "none, as they are those of the mean ε", "lowest_plasmon_eV": 8.47, "interband_onset_eV": null, "reflectance_percent": {"450 nm": 85, "550 nm": 81, "633 nm": 80, "650 nm": 82}, "permittivity_at_633_nm": {"ε1": -20, "ε2": 13}, "dip_in_reflectance": {"wavelength_nm": 600, "reflectance_percent": 77}, "interband_ε2": {"0.5 eV": 68, "0.75 eV": 51, "1 eV": 57, "1.25 eV": 34, "1.5 eV": 17, "2 eV": 13, "3 eV": 3.4, "5 eV": 2.2}, "plasmonic_quality_−ε1/ε2_at_633_nm": 1.5, "colour_CIELAB": {"L*": 92, "a*": -1, "b*": -3, "C*": 3}, "sunlight_absorbed_by_an_opaque_piece_percent": 15, "daylight_through_a_10_nm_film_percent": 22, "width_of_hyperbolic_range_eV": 0.0, "absorption_of_a_small_sphere_in_water_um2_per_um3": {"400 to 700 nm": 9.0, "700 to 1350 nm": 1.5}, "mean_interband_ε2_from_800_to_2500_nm": 44}, "ground_state": {"method": "r²SCAN", "program": "dft", "energy_above_hull_meV_per_atom": 3, "magnetic_order": "none"}, "notes_on_the_results": {"notes": ["The free electrons' plasma energy is 7.49 eV (7.6 across c and 7.3 along c). With the transitions between bands, the lowest plasmon lies at 8.47 eV, where the mean ε₁ rises through zero and ε₂, with the free electrons' part, is 1.2.", "Up to 8 eV, the mean ε₂ of the transitions between bands has a local peak of 4.2 at 4.0 eV. It is already over 1 at 0.3 eV, the lowest energy that is looked at, so no onset is given. A clear window, in which it stays under 1 just above the plasmon, is looked for only where the plasmon lies under 5 eV.", "Between 0.5 and 5 eV, a small sphere of it in water absorbs with its most prominent peak at 3.71 eV, where its cross-section for each volume is 111 μm² per μm³ and ε is −4.6 + 3.2i. By 5 eV that cross-section has risen further, to 237. The sphere's plasmon needs ε₁ near −3.5 and a small ε₂."]}, "run_times": {"this_property": ["r²SCAN single point with independent-particle optics (8 atoms, 392 k-points, 106 bands, k·p interpolation between the k-points): 62 s on 4 vCPUs (Intel Xeon)."]}}